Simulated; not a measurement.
{"formula": "LaNi5Si2", "space_group": "Immm", "property": "optical response and colour of a metal", "method": {"name": "r²SCAN", "program": "dft", "known_error": "In our tests on 21 metals, its reflectance near 633 nm missed the measured one by 4 percentage points in the median, but by 19 to 28 in copper, TiN and AuAl₂, and in an earlier test by 38 in VN."}, "notes": ["The spectrum is that of independent particles, without local fields or spin–orbit coupling. The free electrons' damping isn't calculated, but taken as 0.1 eV. The transitions between bands are smeared by 0.1 eV, and their lifetimes, which would smooth peaks and dips, are left out.", "A reflectance is a flat surface's at normal incidence, and the colour is that of its mirror reflection in daylight. They and ε are means over polarisations. The film is free-standing and has that mean ε, and the sunlight is AM1.5G. The sphere is far smaller than the wavelength, and a value for a range is a mean over photon energy.", "r²SCAN misplaces the f levels of La, so the transitions from or to them are unreliable.", "The lowest plasmon is taken as the first energy at which ε₁ rises through zero with an ε₂ under 2, or under 5 if that zero is sharp. The strongest peak of energy loss can lie far higher. Over 8 eV ε₁ often grazes zero, so the plasmon can be many eV wide, and another zero could have counted. Its energy hasn't been tested against measurement."], "structure": {"cell": {"a": 3.667, "b": 6.532, "c": 9.27}, "sites": [["La", "2a", 0, 0, 0], ["Ni", "2d", 0.5, 0, 0.5], ["Ni", "8l", 0, 0.1862, 0.347], ["Si", "4j", 0.5, 0, 0.2615]], "relaxed_in": "r²SCAN", "starting_structure": "a calculated one from the Alexandria database"}, "values": {"unscreened_plasma_energy_of_free_electrons_eV": 3.18, "least_unscreened_plasma_energy_over_polarisations_eV": 2.56, "polarisation_of_plasmon_and_onset": "along a", "lowest_plasmon_eV": 15.52, "interband_onset_eV": null, "reflectance_percent": {"450 nm": 48, "550 nm": 55, "633 nm": 61, "650 nm": 62}, "permittivity_at_633_nm": {"ε1": -6.8, "ε2": 18}, "interband_ε2": {"0.5 eV": 79, "0.75 eV": 54, "1 eV": 43, "1.25 eV": 35, "1.5 eV": 28, "2 eV": 17, "3 eV": 11, "5 eV": 7.1}, "plasmonic_quality_−ε1/ε2_at_633_nm": 0.37, "colour_CIELAB": {"L*": 79, "a*": 3, "b*": 7, "C*": 8}, "sunlight_absorbed_by_an_opaque_piece_percent": 39, "daylight_through_a_10_nm_film_percent": 30, "width_of_hyperbolic_range_eV": 0.0, "absorption_of_a_small_sphere_in_water_um2_per_um3": {"400 to 700 nm": 20, "700 to 1350 nm": 4.6}, "mean_interband_ε2_from_800_to_2500_nm": 45}, "ground_state": {"method": "r²SCAN", "program": "dft", "energy_above_hull_meV_per_atom": 59, "magnetic_order": "none"}, "notes_on_the_results": {"notes": ["The free electrons' plasma energy is 3.18 eV (3.5 along a, 3.4 along b and 2.6 along c). The plasmon is given for light polarised along a, where the crystal conducts best. That polarisation's ε₁ first rises through zero at 5.16 eV, but with an ε₂ of 5.4 that is too damped to count as a plasmon. The lowest zero that is sharp, or has little loss, is the plasmon at 15.52 eV.", "For light polarised along a, the ε₂ of the transitions between bands is already over 1 at 0.3 eV, the lowest energy that is looked at, so no onset is given. A clear window, in which it stays under 1 just above the plasmon, is looked for only where the plasmon lies under 5 eV.", "At 633 nm, depending on the polarisation, it reflects 59% along a, 64% along b and 61% along c, a contrast of 5 points.", "The absorption of a small sphere of it in water has no strong, clear peak between 0.5 and 5 eV, but rises to 58 μm² per μm³ by 5 eV. The sphere's plasmon needs ε₁ near −3.5 and a small ε₂.", "From 3.93 eV to 5.16 eV, ε₁ is negative for one polarisation and positive for another, and that is the widest of several such stretches. But to count as hyperbolic it has to be larger in size than ε₂ in both, and no such range is 0.05 eV wide. Within that stretch it comes nearest at 4.36 eV, where ε is −2.6 + 7.2i along a, 1.0 + 6.6i along b and 2.1 + 5.7i along c."]}, "run_times": {"this_property": ["r²SCAN single point with independent-particle optics (8 atoms, 540 k-points, 72 empty bands, k·p interpolation between the k-points): 33 min on 4 vCPUs (AMD EPYC)."]}}